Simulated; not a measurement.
{"formula": "Ti3Al", "space_group": "P6_3/mmc", "property": "dilute substitutional solute", "of": {"solute": "Cu"}, "method": {"name": "r²SCAN supercell, relaxed in a fixed cell and corrected for its strain", "program": "our DFT code", "known_error": "In pure non-magnetic metals, plain r²SCAN missed 22 measured heats of solution by 0.13 eV on average and up to 0.5, 32 changes of volume by 0.6 Å³ and up to 3.8, with transition metals' the worst, and 18 bindings with a vacancy by 0.07 eV and up to 0.2, and all three heats at saturation were 0.3 to 0.7 eV too high; no compound was checked."}, "notes": ["Those differ slightly, which adds to the error of any difference between the runs, and can by itself fail a check.", "One atom of Cu took the place of one of Al or Ti in a supercell of 48 atoms that repeats every 9.3 Å, and the atoms were relaxed in the fixed cell. Each of two unlike sites was calculated."], "caution": "The crystal's structure or ground state is in some doubt; see the notes after the results.", "values": {"heat_of_solution_from_its_element_eV": null, "heat_of_solution_at_saturation_eV": null, "change_of_volume_Å3_per_solute_atom": null, "strongest_binding_with_a_neighbouring_vacancy_that_is_not_rare_at_that_chemical_potential_eV": null}, "structure": {"cell": {"a": 5.747, "c": 4.631}, "sites": [["Ti", "6h", 0.8298, 0.6596, 0.25], ["Al", "2c", "1/3", "2/3", 0.25]], "relaxed_in": "r²SCAN", "starting_structure": "a calculated one from the Materials Project"}, "ground_state": {"method": "r²SCAN", "program": "our DFT code", "energy_above_hull_meV_per_atom": 0, "magnetic_order": "none"}, "notes_on_the_results": {"notes": ["With the Cu on Al, a check fails. It changes the moments of atoms over 5.5 Å away by up to 0.5 μB, so the supercell has left the crystal's magnetic state. With a lone vacancy of Ti, a check fails. It changes the moments of atoms over 5.4 Å away by up to 0.4 μB, so the supercell has left the crystal's magnetic state. So the numbers below are only as calculated, and none counts as a value.", "Its heat of solution on Al is 0.25 eV, counted from fcc Cu (space group Fm-3m). That is for the growth of the host that favours the solute most, with a chemical potential, counted from the element at 0 K, of −1.18 eV for Al, in equilibrium with elemental Ti. The heat would be 0.42 eV on Ti, in the growth that favours each. So those differences needn't be site preferences. The Cu prefers the site of Al to that of Ti by 0.33 eV where the host is grown poorest in Al, and the site of Ti to that of Al by 0.32 eV where it is poorest in Ti. At saturation the heat on Al is 0.60 eV, with chemical potentials, counted from the elements at 0 K, of −0.35 eV for Cu and −1.18 eV for Al, in equilibrium with elemental Ti and solid Ti₂Cu from the Materials Project. The higher the heat at saturation, the less dissolves.", "With the Cu on Al, relaxing moves the nearest atoms: 12 Ti by 0.01 Å inwards. The Cu stays on the site, and as nearest neighbours has 12 Ti at 2.82 to 2.86 Å. By the cell's stress and the host's bulk modulus, each atom of Cu would shrink the crystal by 1.3 Å³, or 8% of a mean atom's volume. The Cu itself has next to no moment. The cell has a net moment of 1.01 μB. The host's largest moments, up to 0.58 μB, are on 3 Ti at 4.9 Å and 3 Ti at 6.8 Å from the solute's site. The heat is that of this magnetic state, though a real metal may screen such moments, and the functional may overstate them.", "On Ti the Cu would change the volume by −1.5 Å³, and has 8 Ti at 2.77 to 2.91 Å and 4 Al at 2.79 to 2.87 Å.", "Its binding energy with a vacancy of Ti at 2.83 Å is 0.33 eV, so they attract. There the Cu, which is on Al, moves 0.09 Å away from the empty site. With other neighbours it is 0.17 eV for Ti at 2.87 Å and 0.05 eV for Al at 4.05 Å. Each is counted from the solute and the vacancy in cells of their own, with every cell corrected for its strain. A lone vacancy takes 2.34 eV on Ti and 2.74 eV on Al, in the growth for which the heat of solution is given. A kind that takes over 0.3 eV more than the cheapest is rare, and its binding doesn't count. The binding of 0.33 eV is counted from cells with net moments of 1.5 μB for the pair, 3.3 for the lone vacancy and 1.0 for the lone Cu, which the real crystal may lack.", "With a vacancy of Al at 4.05 Å, a check fails. It changes the moments of atoms over 5.0 Å away by up to 0.5 μB, so the supercell has left the crystal's magnetic state. That bears only on the figures for a pair that doesn't count.", "No site between the atoms was calculated. Each cell was relaxed again after the Cu, or a lone vacancy's neighbour, had been pushed 0.3 Å off its place, so that no symmetry could hold it. That gained no more than 0.02 eV. A lower form may still have been missed. Zero-point motion and the entropy of vibrations are left out.", "The remaining notes are on the crystal's structure and ground state.", "Only estimates put some other structures of this formula higher, so one may still be lower. They rest partly on a stored DFT result in VASP's r²SCAN, shifted by a fit to the scale of our DFT code's r²SCAN, and partly on a structure that a learned potential relaxed, and DFT didn't."]}, "run_times": {"this_property": ["Choice of a supercell: 2 s on 16 vCPUs (Intel Xeon).", "Our DFT code, r²SCAN single point, 3 runs (8 atoms, 1,512 k-points): 21 to 22 s each on 4 vCPUs (AMD EPYC), summing to 64 s.", "Our DFT code, r²SCAN single point, 13 runs (spin-polarised): from 1.7 min (47 atoms, 3×3×3 k-mesh) to 14 min (47 atoms, 252 k-points) on 16 vCPUs (AMD EPYC), summing to 83 min.", "Our DFT code, r²SCAN relaxation in a fixed cell, 28 runs (3×3×3 k-mesh): from 31 s (47 atoms, 4 steps) to 6.8 min (48 atoms, spin-polarised, 5 steps) on 16 vCPUs (AMD EPYC), summing to 63 min.", "Our DFT code, r²SCAN single point, 4 runs (47 atoms, 3×3×3 k-mesh, spin-polarised): 5.5 to 41 min each on 16 vCPUs (AMD EPYC), summing to 1.7 h.", "Together these used 66 vCPU-hours.", "Its runs, timed or not, include those on the perfect crystal, but not any shared ones behind its elements' energies and its competing phases."]}}